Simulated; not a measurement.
{"formula": "CsNaMgTe2", "space_group": "C2/m", "property": "orbital make-up of the electronic states", "method": {"name": "r²SCAN+rVV10, with Löwdin's projections of the states", "program": "our DFT code", "known_error": "In our tests on 61 crystals, our DFT code and VASP agreed within 0.05 eV on a centre and 1 point on a share nine times in ten, but another choice of orbitals often changes a share by 10 to 60% of itself, and typically moves a centre by 0.1 eV, or by 0.3 for an early metal's d and 0.7 for a metal's p."}, "notes": ["Our DFT code projects the states on free atoms' orbitals, made orthogonal by Löwdin's method, and our own script averages over energy, so counts and shares are approximate.", "A shell's centre is the mean energy of the middle 80% of its filled states, over all its element's atoms, and its marks are the means around their 10% and 90% points. Its count includes its share of the bonds, so a formally empty shell has one too.", "Energies are from the valence-band top, and states are counted down to −17 eV. A shell may have gaps between its marks, so its centre is a mean and needn't be a level. Weight in a distant band can pull a mark far out, and the centre too.", "The shares of the highest filled and the lowest empty state are means over any states that are degenerate with them. Those within 0.3 eV can differ, since a flatter band nearby can outweigh that state.", "The empty d shell of Cs isn't projected on, so the other atoms' shares take in part of that weight.", "These states are calculated without spin–orbit coupling, which would split Cs 5p and Te 5p.", "The remaining notes are on the crystal's structure and ground state.", "The gap in r²SCAN+rVV10 is typically 20 to 30% too narrow, by our tests.", "With spin–orbit coupling a gap in r²SCAN+rVV10 is usually too narrow, so it needn't be nearer the real one than the gap without."], "caution": "Some of these results are doubtful; see the notes after them.", "values": {"filled_shells": {"Cs 5p": {"electrons_per_atom": 6.0, "centre_eV": -8.28, "lower_mark_eV": -8.5, "upper_mark_eV": -8.2}, "Te 5s": {"electrons_per_atom": 1.8, "centre_eV": -9.68, "lower_mark_eV": -10.0, "upper_mark_eV": -8.9}, "Te 5p": {"electrons_per_atom": 5.3, "centre_eV": -1.07, "lower_mark_eV": -2.5, "upper_mark_eV": -0.3}}, "shares_within_0.3_eV_of_the_valence_band_top_percent": {"Te 5p": 97, "the rest": 3}, "shares_within_0.3_eV_of_the_conduction_band_bottom_percent": {"Te 5s": 21, "Te 5p": 6, "the rest": 73}, "shares_of_the_highest_filled_state_percent": {"Te 5p": 98, "the rest": 2}, "shares_of_the_lowest_empty_state_percent": {"Te 5s": 25, "Te 5p": 1, "the rest": 74}}, "structure": {"cell": {"a": 15.895, "b": 4.766, "c": 11.834, "beta": 122.81}, "sites": [["Cs", "4i", 0.1708, 0, 0.1296], ["Na", "4i", 0.3483, 0, 0.5782], ["Mg", "4i", 0.0339, 0, 0.6761], ["Te", "4i", 0.157, 0, 0.5766], ["Te", "4i", 0.4437, 0, 0.1748]], "relaxed_in": "r²SCAN+rVV10", "starting_structure": "a calculated one from the Alexandria database"}, "ground_state": {"method": "r²SCAN+rVV10", "program": "our DFT code", "energy_above_hull_meV_per_atom": 30, "magnetic_order": "none"}, "notes_on_the_results": {"notes": ["The highest energy at which Cs 5p holds most of the states is −8.06 eV, and the next band begins 5.10 eV above that.", "The rest of the states lies in shells that aren't named, such as most elements' outer s, or in no orbital, as between the atoms. At the conduction-band bottom it is so large that the named shells are a poor description. Most metals' empty p shells aren't projected on, so their neighbours' counts and shares take in part of that weight."]}, "run_times": {"this_property": ["Our DFT code, r²SCAN+rVV10 single point with density of states (10 atoms, 6×6×6 k-mesh, 13×13×13 k-mesh for the density of states): 2.7 min on 16 vCPUs (Intel Xeon)."]}}